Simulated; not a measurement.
{"material": "amorphous Ga₀.₇Ta₀.₃O₁.₅₄N₀.₁₇ on SiGe", "family": "amorphous insulators on silicon, germanium and other cubic channels", "design": {"channel": "SiGe", "host": "Ga", "guest": "Ta", "share": 0.3, "nitrogen": 0.1}, "what": "one periodic stack of amorphous Ga₀.₇Ta₀.₃O₁.₅₄N₀.₁₇ and SiGe(001), with two interfaces", "formula": "Ga35Ta15Ge44N10O91Si44", "method": "A stack is periodic, with two abrupt interfaces on SiGe(001), and has no native oxide, interlayer, hydrogen or fixed charge. The insulator has just enough extra anions to take the electrons of the faces' cut bonds. The channel is an unstrained, ordered cell of eight atoms, and not a random alloy. The insulator was melted and quenched between the faces by the learned potential PET-MAD, with every mass set to 25 u, under restraints that keep the channel whole, its back bonds free of anions, the anions apart and the film unpolarised. Then r²SCAN relaxed it for up to about eight steps at one k-point, with the channel's inner planes held, and lined up the two sides by the potentials at their atoms. The insulator's edges are medians over 6 cells of the glass alone, which PET-MAD quenched and r²SCAN relaxed. They are from PBE0 with 1/ε∞ of exact exchange, in one snapshot of PET-MAD's zero-point and 300 K vibrations. The channel's edges are HSE06's at r²SCAN's lattice, with the valence edge raised as spin–orbit coupling raises r²SCAN's. The code is our DFT code, but for the channel's lattice and spin–orbit shift and the glass's ε∞, which are VASP's.", "check_against_measurements": {"summary": "This method failed its check, against internal photoemission from one group on 12 channels and photoemission from seven groups on silicon. Between channels, a change in the insulator's conduction edge over the channel's valence edge was 0.68 eV off (root mean square), where 0.5 was allowed and predicting no change gives 0.70. A change of insulator was 0.69 eV off for electrons, against 0.64, and 0.87 for holes, against 0.92. Without silica, both were about twice as far off as predicting no change. Against internal photoemission, the conduction edges of insulators other than silica lay 0.5 eV too low on silicon, on average, and 0.5 eV too high on germanium. Barriers for holes were 0.7 eV too high on average, and Al₂O₃'s and HfO₂'s on silicon 0.9 to 2.3 eV too high. Nine of the alloy channels weren't compared, SiGe among them. The channel's gap, which the barrier for electrons subtracts, is unchecked, as are the density, the permittivity and the bonds.", "properties": {}}, "caveats": ["The potential feels no long-range field, and it sets where the ions near the interface end up, and so the interface's dipole. Melting eight pairs again in r²SCAN moved their mean barriers by up to 0.7 eV, and the standard errors leave that out.", "A stack has a gap if r²SCAN gives it over 0.3 eV at its one k-point. The others are averaged in, and the mean is unsound if they are the majority.", "By our own rule, a cell is partly crystallised if its cations' strongest Bragg peak is over half a perfect crystal's. Glassy ones have 0.15 to 0.4 of it, and some lie between.", "The hybrid's gaps of these glasses can miss those of real films by about 2 eV either way. Silica's is 9.9 eV against a measured 8.9 (Afanas'ev and Stesmans, 2000)."], "this_stack": {"electron_barrier_ev": 1.166, "hole_barrier_ev": 2.932, "r2scan_gap_at_one_k_point_ev": 0.473}, "mean_of_all_stacks": {"electron_barrier_ev": 0.481, "hole_barrier_ev": 3.615, "percent_with_a_gap": 60.0}, "partly_crystallised": false, "strongest_bragg_peak_of_the_cations": 0.18, "mean_atom_of_the_channel_faces": {"bonds_to_insulator_anions": 1.938, "bonds_to_insulator_cations": 0.0, "bonds_along_the_face": 0.0, "share_with_under_four_bonds": 0.062}, "largest_force_left_ev_angstrom": 0.095, "quench_ps": 14.4, "structure_from_learned_potential": {"lattice_angstrom": [[11.106, 0.0, 0.0], [0.0, 11.106, 0.0], [0.0, 0.0, 33.626]], "sites_fractional": [["Si", 0.9829, 0.9687, 0.4141], ["Ge", 0.2519, 0.2633, 0.4211], ["Si", 0.0187, 0.517, 0.4104], ["Ge", 0.2207, 0.7321, 0.4103], ["Si", 0.5305, 0.015, 0.4115], ["Ge", 0.7368, 0.2322, 0.414], ["Si", 0.4753, 0.4722, 0.413], ["Ge", 0.7567, 0.7768, 0.4108], ["Si", 0.126, 0.3755, 0.3712], ["Ge", 0.3749, 0.1258, 0.3761], ["Si", 0.1138, 0.8718, 0.3686], ["Ge", 0.3794, 0.6231, 0.3728], ["Si", 0.6173, 0.3702, 0.3721], ["Ge", 0.8877, 0.1238, 0.3739], ["Si", 0.623, 0.8825, 0.3666], ["Ge", 0.8752, 0.6254, 0.3721], ["Si", 0.0049, 0.2505, 0.3312], ["Ge", 0.248, 0.0017, 0.3323], ["Si", 0.9969, 0.7465, 0.3288], ["Ge", 0.2489, 0.5023, 0.3303], ["Si", 0.4992, 0.2448, 0.331], ["Ge", 0.7545, 0.0074, 0.3296], ["Si", 0.5014, 0.7487, 0.3305], ["Ge", 0.7438, 0.4991, 0.332], ["Si", 0.1223, 0.125, 0.289], ["Ge", 0.3778, 0.375, 0.289], ["Si", 0.1223, 0.625, 0.289], ["Ge", 0.3778, 0.875, 0.289], ["Si", 0.6223, 0.125, 0.289], ["Ge", 0.8778, 0.375, 0.289], ["Si", 0.6223, 0.625, 0.289], ["Ge", 0.8778, 0.875, 0.289], ["Si", 0.0027, 0.0, 0.2477], ["Ge", 0.2472, 0.25, 0.2477], ["Si", 0.0027, 0.5, 0.2477], ["Ge", 0.2472, 0.75, 0.2477], ["Si", 0.5027, 0.0, 0.2477], ["Ge", 0.7472, 0.25, 0.2477], ["Si", 0.5027, 0.5, 0.2477], ["Ge", 0.7472, 0.75, 0.2477], ["Si", 0.1223, 0.375, 0.2064], ["Ge", 0.3778, 0.125, 0.2064], ["Si", 0.1223, 0.875, 0.2064], ["Ge", 0.3778, 0.625, 0.2064], ["Si", 0.6223, 0.375, 0.2064], ["Ge", 0.8778, 0.125, 0.2064], ["Si", 0.6223, 0.875, 0.2064], ["Ge", 0.8778, 0.625, 0.2064], ["Si", 0.0027, 0.25, 0.1651], ["Ge", 0.2472, 0.0, 0.1651], ["Si", 0.0027, 0.75, 0.1651], ["Ge", 0.2472, 0.5, 0.1651], ["Si", 0.5027, 0.25, 0.1651], ["Ge", 0.7472, 0.0, 0.1651], ["Si", 0.5027, 0.75, 0.1651], ["Ge", 0.7472, 0.5, 0.1651], ["Si", 0.1223, 0.125, 0.1239], ["Ge", 0.3778, 0.375, 0.1239], ["Si", 0.1223, 0.625, 0.1239], ["Ge", 0.3778, 0.875, 0.1239], ["Si", 0.6223, 0.125, 0.1239], ["Ge", 0.8778, 0.375, 0.1239], ["Si", 0.6223, 0.625, 0.1239], ["Ge", 0.8778, 0.875, 0.1239], ["Si", 0.004, 0.0017, 0.0816], ["Ge", 0.2491, 0.249, 0.0803], ["Si", 0.0052, 0.4982, 0.0837], ["Ge", 0.2489, 0.7496, 0.082], ["Si", 0.5085, 0.0009, 0.0823], ["Ge", 0.7455, 0.2484, 0.0817], ["Si", 0.5024, 0.5002, 0.0807], ["Ge", 0.7462, 0.7519, 0.0812], ["Si", 0.1177, 0.3747, 0.04], ["Ge", 0.3949, 0.132, 0.0406], ["Si", 0.1257, 0.8775, 0.0408], ["Ge", 0.385, 0.6325, 0.0391], ["Si", 0.6166, 0.3687, 0.0391], ["Ge", 0.8833, 0.1298, 0.0403], ["Si", 0.6294, 0.8835, 0.0382], ["Ge", 0.8896, 0.6313, 0.0441], ["Si", 0.9691, 0.2797, 0.9978], ["Ge", 0.2744, 0.9932, 0.0028], ["Si", 0.0257, 0.7341, 0.0004], ["Ge", 0.2308, 0.521, 0.0017], ["Si", 0.5341, 0.2202, 0.9924], ["Ge", 0.7576, 0.0168, 0.9934], ["Si", 0.481, 0.788, 0.9987], ["Ge", 0.7691, 0.4883, 0.0074], ["Ta", 0.6553, 0.6558, 0.9238], ["Ga", 0.2152, 0.3033, 0.8443], ["O", 0.8736, 0.8796, 0.4263], ["O", 0.7276, 0.7399, 0.6818], ["N", 0.8655, 0.2339, 0.8591], ["N", 0.0614, 0.6151, 0.7431], ["N", 0.0643, 0.0014, 0.6132], ["Ga", 0.9654, 0.2206, 0.9031], ["O", 0.2452, 0.6252, 0.5193], ["O", 0.5451, 0.5384, 0.4482], ["O", 0.8209, 0.0011, 0.9452], ["O", 0.3897, 0.5872, 0.5919], ["Ga", 0.9523, 0.7808, 0.5731], ["O", 0.118, 0.3151, 0.8964], ["O", 0.6291, 0.1154, 0.4238], ["Ga", 0.5427, 0.0347, 0.6857], ["Ga", 0.3953, 0.3964, 0.7577], ["N", 0.7908, 0.816, 0.5883], ["O", 0.1985, 0.7103, 0.8329], ["Ta", 0.3125, 0.2082, 0.6744], ["Ga", 0.7857, 0.9545, 0.5532], ["Ga", 0.3929, 0.7987, 0.6454], ["O", 0.7245, 0.5461, 0.882], ["O", 0.919, 0.6367, 0.5459], ["O", 0.2451, 0.9538, 0.8384], ["Ga", 0.5716, 0.5329, 0.501], ["Ga", 0.7539, 0.6191, 0.5445], ["O", 0.68, 0.2949, 0.6285], ["O", 0.0221, 0.9373, 0.7969], ["O", 0.5029, 0.6197, 0.8945], ["O", 0.0792, 0.3102, 0.7459], ["Ga", 0.4833, 0.2156, 0.8979], ["Ga", 0.7505, 0.4488, 0.6264], ["Ga", 0.1033, 0.2871, 0.5372], ["N", 0.1139, 0.1721, 0.8179], ["O", 0.7787, 0.2647, 0.463], ["O", 0.2497, 0.3147, 0.6375], ["O", 0.0783, 0.2017, 0.6765], ["Ta", 0.0903, 0.0029, 0.8425], ["O", 0.4279, 0.9087, 0.6893], ["Ga", 0.6016, 0.3178, 0.684], ["O", 0.266, 0.8035, 0.7547], ["O", 0.096, 0.7518, 0.5977], ["N", 0.0047, 0.8591, 0.8779], ["O", 0.1376, 0.5136, 0.6592], ["Ga", 0.1723, 0.4683, 0.9121], ["Ta", 0.9185, 0.6763, 0.7196], ["O", 0.9373, 0.0767, 0.7283], ["O", 0.6585, 0.9578, 0.5208], ["O", 0.684, 0.7592, 0.4573], ["O", 0.8432, 0.8204, 0.7466], ["O", 0.9368, 0.6376, 0.827], ["O", 0.5518, 0.7689, 0.6257], ["Ta", 0.0043, 0.0302, 0.6664], ["Ga", 0.6376, 0.5487, 0.7184], ["O", 0.0709, 0.0888, 0.8941], ["O", 0.949, 0.3858, 0.6821], ["Ta", 0.2573, 0.9269, 0.7112], ["Ta", 0.0734, 0.3709, 0.6411], ["O", 0.2332, 0.0701, 0.9599], ["O", 0.1175, 0.6146, 0.4253], ["O", 0.3357, 0.8762, 0.6024], ["Ga", 0.852, 0.3944, 0.4842], ["O", 0.5523, 0.7397, 0.9601], ["O", 0.079, 0.4159, 0.8186], ["O", 0.6856, 0.5585, 0.5913], ["N", 0.257, 0.74, 0.6771], ["O", 0.4744, 0.2558, 0.9507], ["O", 0.3216, 0.2026, 0.8829], ["O", 0.4757, 0.5436, 0.8096], ["O", 0.7357, 0.488, 0.5085], ["O", 0.7833, 0.0168, 0.809], ["O", 0.2767, 0.5168, 0.7526], ["O", 0.9138, 0.4526, 0.6124], ["Ga", 0.6782, 0.8216, 0.7286], ["Ga", 0.2962, 0.8245, 0.809], ["Ga", 0.7436, 0.1459, 0.6263], ["O", 0.8642, 0.9278, 0.6594], ["Ta", 0.7224, 0.1428, 0.8401], ["O", 0.7437, 0.2723, 0.7137], ["O", 0.2466, 0.3479, 0.5283], ["O", 0.9348, 0.9038, 0.5328], ["O", 0.4222, 0.8299, 0.516], ["Ga", 0.9744, 0.2796, 0.8152], ["O", 0.7585, 0.7752, 0.9094], ["O", 0.8023, 0.5618, 0.7303], ["O", 0.8751, 0.1574, 0.6589], ["O", 0.6361, 0.2261, 0.8033], ["O", 0.2679, 0.4601, 0.9547], ["O", 0.6441, 0.0102, 0.6373], ["O", 0.9697, 0.3839, 0.5242], ["Ga", 0.2708, 0.7831, 0.5056], ["Ta", 0.7766, 0.5824, 0.8313], ["O", 0.3161, 0.307, 0.7985], ["O", 0.3047, 0.2811, 0.7247], ["O", 0.1403, 0.4844, 0.5833], ["O", 0.0732, 0.5935, 0.902], ["O", 0.871, 0.382, 0.9857], ["O", 0.1248, 0.6352, 0.9865], ["O", 0.3709, 0.3794, 0.4248], ["Ga", 0.5394, 0.6531, 0.5847], ["O", 0.7399, 0.4551, 0.8007], ["Ga", 0.8871, 0.9714, 0.7683], ["O", 0.5747, 0.693, 0.7404], ["O", 0.4493, 0.4624, 0.5268], ["O", 0.1768, 0.8966, 0.5325], ["Ga", 0.1843, 0.9015, 0.59], ["O", 0.6428, 0.128, 0.9834], ["O", 0.9681, 0.6921, 0.6674], ["O", 0.0894, 0.9144, 0.6989], ["O", 0.2595, 0.0493, 0.6674], ["O", 0.0496, 0.2674, 0.5916], ["O", 0.007, 0.2211, 0.9558], ["N", 0.6023, 0.6853, 0.5303], ["O", 0.6053, 0.1173, 0.8795], ["O", 0.2548, 0.0514, 0.7481], ["O", 0.05, 0.1301, 0.5299], ["Ga", 0.8949, 0.8712, 0.922], ["Ta", 0.3005, 0.5019, 0.5509], ["Ga", 0.6937, 0.3307, 0.7657], ["Ga", 0.2032, 0.1635, 0.9191], ["O", 0.2823, 0.4599, 0.8683], ["Ga", 0.532, 0.6956, 0.7941], ["Ta", 0.0563, 0.7039, 0.8609], ["O", 0.9529, 0.7903, 0.9648], ["O", 0.8197, 0.1, 0.5784], ["O", 0.8696, 0.2789, 0.7721], ["O", 0.6858, 0.7084, 0.8142], ["Ta", 0.4464, 0.4978, 0.862], ["Ga", 0.1129, 0.467, 0.7668], ["O", 0.941, 0.4576, 0.4445], ["Ga", 0.9884, 0.1163, 0.5819], ["Ta", 0.5739, 0.8391, 0.4942], ["O", 0.2417, 0.812, 0.4539], ["O", 0.5259, 0.3597, 0.8728], ["Ta", 0.9238, 0.251, 0.7159], ["O", 0.5049, 0.9304, 0.4495], ["O", 0.3757, 0.8786, 0.9841], ["O", 0.7169, 0.5558, 0.9625], ["Ta", 0.7236, 0.8505, 0.6392], ["N", 0.5546, 0.4047, 0.7372], ["O", 0.4543, 0.8196, 0.8132], ["O", 0.6479, 0.9774, 0.7224], ["Ga", 0.9866, 0.4963, 0.5648], ["Ga", 0.0598, 0.9817, 0.5053], ["N", 0.4866, 0.1904, 0.6744], ["Ga", 0.2051, 0.2031, 0.7679], ["O", 0.052, 0.0141, 0.4532], ["Ga", 0.1248, 0.6757, 0.6473], ["Ga", 0.2247, 0.6571, 0.7267], ["O", 0.644, 0.4816, 0.6682]]}, "structure_after_r2scan": {"lattice_angstrom": [[11.106, 0.0, 0.0], [0.0, 11.106, 0.0], [0.0, 0.0, 33.626]], "sites_fractional": [["Si", 0.979, 0.9697, 0.4149], ["Ge", 0.2552, 0.2668, 0.4298], ["Si", 0.0179, 0.512, 0.4114], ["Ge", 0.2155, 0.7318, 0.4113], ["Si", 0.525, 0.0155, 0.4122], ["Ge", 0.7305, 0.2331, 0.4147], ["Si", 0.4752, 0.4744, 0.4129], ["Ge", 0.753, 0.7775, 0.4128], ["Si", 0.1298, 0.3677, 0.3725], ["Ge", 0.3664, 0.1306, 0.3765], ["Si", 0.1124, 0.8732, 0.3695], ["Ge", 0.3755, 0.6243, 0.3732], ["Si", 0.6156, 0.3705, 0.3718], ["Ge", 0.8837, 0.1253, 0.3746], ["Si", 0.6197, 0.8807, 0.3671], ["Ge", 0.8716, 0.6241, 0.3729], ["Si", 0.0041, 0.2507, 0.3316], ["Ge", 0.2476, 0.0009, 0.3323], ["Si", 0.9958, 0.7463, 0.3301], ["Ge", 0.2454, 0.4995, 0.3313], ["Si", 0.497, 0.2426, 0.3319], ["Ge", 0.7529, 0.0054, 0.3306], ["Si", 0.4991, 0.7474, 0.3306], ["Ge", 0.7431, 0.4976, 0.3317], ["Si", 0.1223, 0.125, 0.289], ["Ge", 0.3778, 0.375, 0.289], ["Si", 0.1223, 0.625, 0.289], ["Ge", 0.3778, 0.875, 0.289], ["Si", 0.6223, 0.125, 0.289], ["Ge", 0.8778, 0.375, 0.289], ["Si", 0.6223, 0.625, 0.289], ["Ge", 0.8778, 0.875, 0.289], ["Si", 0.0027, 0.0, 0.2477], ["Ge", 0.2472, 0.25, 0.2477], ["Si", 0.0027, 0.5, 0.2477], ["Ge", 0.2472, 0.75, 0.2477], ["Si", 0.5027, 0.0, 0.2477], ["Ge", 0.7472, 0.25, 0.2477], ["Si", 0.5027, 0.5, 0.2477], ["Ge", 0.7472, 0.75, 0.2477], ["Si", 0.1223, 0.375, 0.2064], ["Ge", 0.3778, 0.125, 0.2064], ["Si", 0.1223, 0.875, 0.2064], ["Ge", 0.3778, 0.625, 0.2064], ["Si", 0.6223, 0.375, 0.2064], ["Ge", 0.8778, 0.125, 0.2064], ["Si", 0.6223, 0.875, 0.2064], ["Ge", 0.8778, 0.625, 0.2064], ["Si", 0.0027, 0.25, 0.1651], ["Ge", 0.2472, 0.0, 0.1651], ["Si", 0.0027, 0.75, 0.1651], ["Ge", 0.2472, 0.5, 0.1651], ["Si", 0.5027, 0.25, 0.1651], ["Ge", 0.7472, 0.0, 0.1651], ["Si", 0.5027, 0.75, 0.1651], ["Ge", 0.7472, 0.5, 0.1651], ["Si", 0.1223, 0.125, 0.1239], ["Ge", 0.3778, 0.375, 0.1239], ["Si", 0.1223, 0.625, 0.1239], ["Ge", 0.3778, 0.875, 0.1239], ["Si", 0.6223, 0.125, 0.1239], ["Ge", 0.8778, 0.375, 0.1239], ["Si", 0.6223, 0.625, 0.1239], ["Ge", 0.8778, 0.875, 0.1239], ["Si", 0.0043, 0.0008, 0.0822], ["Ge", 0.2494, 0.2484, 0.0815], ["Si", 0.003, 0.4993, 0.0842], ["Ge", 0.2508, 0.7471, 0.0827], ["Si", 0.5073, 0.001, 0.0828], ["Ge", 0.7476, 0.2465, 0.0821], ["Si", 0.5036, 0.4983, 0.0813], ["Ge", 0.7468, 0.7502, 0.0819], ["Si", 0.1194, 0.3757, 0.0419], ["Ge", 0.3894, 0.1291, 0.041], ["Si", 0.1258, 0.875, 0.0425], ["Ge", 0.3851, 0.6276, 0.0394], ["Si", 0.6179, 0.3664, 0.0396], ["Ge", 0.8842, 0.1266, 0.04], ["Si", 0.6289, 0.8813, 0.0396], ["Ge", 0.8863, 0.6286, 0.0433], ["Si", 0.9778, 0.2777, 0.0001], ["Ge", 0.273, 0.9849, 0.0039], ["Si", 0.0248, 0.7355, 0.0023], ["Ge", 0.2273, 0.5205, 0.0028], ["Si", 0.5292, 0.2204, 0.9951], ["Ge", 0.75, 0.017, 0.9953], ["Si", 0.4822, 0.7828, 0.0015], ["Ge", 0.7722, 0.4791, 0.0073], ["Ta", 0.6523, 0.6495, 0.9255], ["Ga", 0.1992, 0.3085, 0.8484], ["O", 0.8703, 0.8795, 0.427], ["O", 0.7134, 0.7468, 0.6844], ["N", 0.8488, 0.2412, 0.862], ["N", 0.0484, 0.6232, 0.7453], ["N", 0.0505, 0.0023, 0.6155], ["Ga", 0.9548, 0.2331, 0.9048], ["O", 0.2231, 0.6288, 0.5235], ["O", 0.5477, 0.5449, 0.4468], ["O", 0.8127, 0.0026, 0.9468], ["O", 0.3819, 0.5835, 0.5937], ["Ga", 0.9395, 0.7835, 0.5748], ["O", 0.0913, 0.334, 0.8952], ["O", 0.6227, 0.1164, 0.4241], ["Ga", 0.5289, 0.0395, 0.6885], ["Ga", 0.3834, 0.4041, 0.7619], ["N", 0.7796, 0.8204, 0.5909], ["O", 0.1876, 0.7158, 0.8348], ["Ta", 0.299, 0.2138, 0.6778], ["Ga", 0.7723, 0.9566, 0.5551], ["Ga", 0.3803, 0.8013, 0.6474], ["O", 0.7162, 0.5399, 0.8827], ["O", 0.9081, 0.6396, 0.5477], ["O", 0.2336, 0.9621, 0.8404], ["Ga", 0.5641, 0.5376, 0.4999], ["Ga", 0.7441, 0.6168, 0.5455], ["O", 0.6685, 0.2982, 0.6313], ["O", 0.0079, 0.9467, 0.7994], ["O", 0.4959, 0.6191, 0.8965], ["O", 0.0653, 0.3156, 0.7477], ["Ga", 0.4618, 0.2182, 0.9015], ["Ga", 0.7391, 0.4519, 0.6286], ["Ga", 0.0922, 0.288, 0.54], ["N", 0.1002, 0.1804, 0.8205], ["O", 0.7721, 0.266, 0.4637], ["O", 0.2377, 0.3209, 0.641], ["O", 0.0661, 0.2041, 0.6787], ["Ta", 0.0788, 0.0104, 0.8447], ["O", 0.4162, 0.9113, 0.6913], ["Ga", 0.5891, 0.3231, 0.6864], ["O", 0.2544, 0.8088, 0.7571], ["O", 0.0825, 0.7539, 0.5999], ["N", 0.9965, 0.8662, 0.8797], ["O", 0.1228, 0.5186, 0.6622], ["Ga", 0.1553, 0.478, 0.9139], ["Ta", 0.9056, 0.6849, 0.7218], ["O", 0.9239, 0.0808, 0.7306], ["O", 0.6429, 0.9583, 0.5236], ["O", 0.6798, 0.7642, 0.4596], ["O", 0.8292, 0.828, 0.7496], ["O", 0.9234, 0.6487, 0.8284], ["O", 0.539, 0.7707, 0.6271], ["Ta", 0.9891, 0.032, 0.6687], ["Ga", 0.6265, 0.5527, 0.7211], ["O", 0.0544, 0.0978, 0.8956], ["O", 0.9337, 0.3871, 0.6828], ["Ta", 0.2456, 0.9321, 0.7138], ["Ta", 0.0615, 0.3761, 0.6426], ["O", 0.2331, 0.0471, 0.9582], ["O", 0.1163, 0.6109, 0.4253], ["O", 0.3215, 0.8781, 0.6048], ["Ga", 0.8453, 0.3955, 0.4851], ["O", 0.5533, 0.7321, 0.963], ["O", 0.06, 0.425, 0.8198], ["O", 0.674, 0.5591, 0.5926], ["N", 0.2441, 0.745, 0.6795], ["O", 0.4648, 0.2577, 0.9543], ["O", 0.2963, 0.212, 0.8899], ["O", 0.4599, 0.5436, 0.811], ["O", 0.7269, 0.4878, 0.5092], ["O", 0.7692, 0.0249, 0.8125], ["O", 0.2621, 0.5212, 0.7548], ["O", 0.9014, 0.4564, 0.6136], ["Ga", 0.665, 0.8272, 0.7312], ["Ga", 0.2841, 0.8311, 0.8114], ["Ga", 0.7311, 0.1492, 0.6286], ["O", 0.8495, 0.9307, 0.6618], ["Ta", 0.7051, 0.1501, 0.8436], ["O", 0.7309, 0.2761, 0.7161], ["O", 0.2379, 0.3469, 0.5336], ["O", 0.9218, 0.9069, 0.5345], ["O", 0.4111, 0.8237, 0.5164], ["Ga", 0.9593, 0.2866, 0.8178], ["O", 0.7586, 0.7677, 0.9122], ["O", 0.7915, 0.5696, 0.7325], ["O", 0.8621, 0.1595, 0.6614], ["O", 0.622, 0.2346, 0.8065], ["O", 0.2539, 0.4574, 0.9554], ["O", 0.6306, 0.0142, 0.6404], ["O", 0.9593, 0.3848, 0.5263], ["Ga", 0.2568, 0.783, 0.5074], ["Ta", 0.766, 0.5858, 0.8327], ["O", 0.3018, 0.3137, 0.8023], ["O", 0.2928, 0.2861, 0.7283], ["O", 0.1274, 0.4859, 0.5868], ["O", 0.0575, 0.6051, 0.9047], ["O", 0.8757, 0.3731, 0.985], ["O", 0.1235, 0.6367, 0.988], ["O", 0.3749, 0.3816, 0.4281], ["Ga", 0.5291, 0.6545, 0.5854], ["O", 0.7274, 0.4626, 0.8005], ["Ga", 0.871, 0.9797, 0.7714], ["O", 0.5644, 0.6967, 0.7437], ["O", 0.4325, 0.4758, 0.5237], ["O", 0.164, 0.8981, 0.5344], ["Ga", 0.1704, 0.9027, 0.5916], ["O", 0.6369, 0.1281, 0.985], ["O", 0.9556, 0.6991, 0.6697], ["O", 0.078, 0.9196, 0.7014], ["O", 0.2499, 0.0551, 0.6705], ["O", 0.0375, 0.268, 0.5943], ["O", 0.0276, 0.2226, 0.9576], ["N", 0.5947, 0.6861, 0.5315], ["O", 0.5861, 0.1227, 0.8821], ["O", 0.2434, 0.0565, 0.7508], ["O", 0.0392, 0.1308, 0.5324], ["Ga", 0.8894, 0.8728, 0.9244], ["Ta", 0.2901, 0.5046, 0.5522], ["Ga", 0.6817, 0.3337, 0.7678], ["Ga", 0.1802, 0.1624, 0.9268], ["O", 0.2668, 0.4702, 0.8707], ["Ga", 0.5186, 0.6963, 0.7971], ["Ta", 0.0449, 0.71, 0.8623], ["O", 0.9536, 0.7975, 0.9674], ["O", 0.8063, 0.1021, 0.5808], ["O", 0.8563, 0.2812, 0.7743], ["O", 0.6695, 0.7114, 0.8189], ["Ta", 0.4316, 0.5012, 0.8643], ["Ga", 0.0971, 0.4736, 0.7686], ["O", 0.9408, 0.4575, 0.4466], ["Ga", 0.9753, 0.1174, 0.5839], ["Ta", 0.5634, 0.8405, 0.4952], ["O", 0.23, 0.8107, 0.4555], ["O", 0.5048, 0.3605, 0.8755], ["Ta", 0.9122, 0.2549, 0.7181], ["O", 0.4965, 0.9323, 0.4504], ["O", 0.3755, 0.8705, 0.9867], ["O", 0.7149, 0.545, 0.9626], ["Ta", 0.7077, 0.8541, 0.6409], ["N", 0.5416, 0.4091, 0.7394], ["O", 0.4413, 0.8203, 0.8166], ["O", 0.6323, 0.983, 0.7261], ["Ga", 0.9768, 0.4995, 0.5662], ["Ga", 0.0474, 0.9837, 0.5068], ["N", 0.4733, 0.1959, 0.6779], ["Ga", 0.1927, 0.2102, 0.771], ["O", 0.0437, 0.0171, 0.4548], ["Ga", 0.1117, 0.6799, 0.6495], ["Ga", 0.212, 0.6622, 0.7291], ["O", 0.6349, 0.4863, 0.6708]]}, "definitions": "The barrier for holes is the channel's valence edge less the insulator's, and that for electrons is the insulator's conduction edge less the channel's. By our own rule, the glass's valence edge passes over one filled level for every 20 anions, which in oxides usually puts it 0.2 to 0.7 eV under the highest, and with nitrogen can put it further. Its conduction edge passes over up to as many empty levels that are spread over fewer than ten atoms.", "run_times": ["r²SCAN and HSE06 on the channel's crystal in our DFT code (8 atoms): 40 s on 16 vCPUs (AMD EPYC).", "melt, quench and vibrations of the glass with PET-MAD, 6 runs (117 atoms): 1,691 to 1,988 s each on 4 vCPUs (AMD EPYC, Intel Xeon).", "r²SCAN relaxation of the glass in our DFT code, 6 runs (117 atoms): 135 to 713 s each on 16 vCPUs (AMD EPYC, Intel Xeon).", "levels of the glass in our DFT code, once with HSE06 and twice with dielectric-dependent PBE0, 6 runs (117 atoms): 462 to 620 s each on 16 vCPUs (AMD EPYC, Intel Xeon).", "melt and quench of the insulator on the channel with PET-MAD, 10 runs (239 atoms): 465 to 1,227 s each on 16 vCPUs (AMD EPYC, Intel Xeon).", "r²SCAN relaxation of the stack in our DFT code, 10 runs (239 atoms): 281 to 598 s each on 16 vCPUs (AMD EPYC, Intel Xeon)."]}